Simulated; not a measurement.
{"formula": "AgZn6In", "space_group": "Pmm2", "property": "orbital make-up of the electronic states", "method": {"name": "r²SCAN, with Löwdin's projections of the states", "program": "our DFT code", "known_error": "In our tests on 61 crystals, our DFT code and VASP agreed within 0.05 eV on a centre and 1 point on a share nine times in ten, but another choice of orbitals often changes a share by 10 to 60% of itself, and typically moves a centre by 0.1 eV, or by 0.3 for an early metal's d and 0.7 for a metal's p."}, "notes": ["Our DFT code projects the states on free atoms' orbitals, made orthogonal by Löwdin's method, and our own script averages over energy, so counts and shares are approximate.", "A shell's centre is the mean energy of the middle 80% of its filled states, over all its element's atoms, and its marks are the means around their 10% and 90% points. Its count includes its share of the bonds, so a formally empty shell has one too.", "In our tests against measurement (in arXiv:1505.05245 and arXiv:2007.11150), r²SCAN put the d states of Zn and Cd 1.6 to 3.2 eV too high.", "Energies are from the Fermi level, and states are counted down to −12 eV, or −17 for Zn 3d, In 5s and In 5p. A shell may have gaps between its marks, so its centre is a mean and needn't be a level. Weight in a distant band can pull a mark far out, and the centre too.", "Densities of states are of both spins, and are converged to about 5%, except beside narrow peaks and in dips. Those at the Fermi level are averaged over about 0.1 eV, so beside a steep edge they take in its tail.", "These states are calculated without spin–orbit coupling, which would split In 5p."], "caution": "Some of these results are doubtful; see the notes after them.", "values": {"filled_shells": {"Ag 4d": {"electrons_per_atom": 9.8, "centre_eV": -5.6, "lower_mark_eV": -6.9, "upper_mark_eV": -4.6}, "Zn 3d": {"electrons_per_atom": 10.0, "centre_eV": -8.02, "lower_mark_eV": -8.5, "upper_mark_eV": -7.5}, "In 5s": {"electrons_per_atom": 1.6, "centre_eV": -6.55, "lower_mark_eV": -10.0, "upper_mark_eV": -2.0}, "In 5p": {"electrons_per_atom": 3.5, "centre_eV": -4.24, "lower_mark_eV": -8.4, "upper_mark_eV": -1.0}}, "states_at_the_fermi_level_per_eV_per_atom": 0.25, "mean_states_per_eV_per_atom_in_ranges_from_the_fermi_level": {"−1.5 to 0 eV": 0.24, "−0.3 to 0 eV": 0.23, "0 to 0.3 eV": 0.24, "0 to 1.5 eV": 0.29}, "shares_at_the_fermi_level_percent": {"In 5p": 15, "In 5s": 4, "Ag 4d": 2, "Zn 3d": 2, "the rest": 76}, "states_at_the_fermi_level_per_eV_per_atom_of_its_element": {"Ag 4d": 0.045, "Zn 3d": 0.006, "In 5s": 0.089, "In 5p": 0.3}}, "structure": {"cell": {"a": 4.82, "b": 5.548, "c": 4.762}, "sites": [["Ag", "1a", 0, 0, 0], ["Zn", "1b", 0, 0.5, 0.0308], ["Zn", "1c", 0.5, 0, 0.6751], ["Zn", "2g", 0, 0.2435, 0.502], ["Zn", "2h", 0.5, 0.2337, 0.1785], ["In", "1d", 0.5, 0.5, 0.679]], "relaxed_in": "r²SCAN", "starting_structure": "a calculated one from the Alexandria database"}, "ground_state": {"method": "r²SCAN", "program": "our DFT code", "energy_above_hull_meV_per_atom": 83, "magnetic_order": "none"}, "notes_on_the_results": {"notes": ["Within 1.5 eV of the Fermi level the density of states, per eV and atom and averaged over about 0.1 eV, is highest (0.35) at +1.20 eV. Within 1.5 eV of the Fermi level it is lowest (0.21) at −0.85 eV.", "The rest of the states lies in shells that aren't named, such as most elements' outer s, or in no orbital, as between the atoms. At the Fermi level it is so large that the named shells are a poor description. Most metals' empty p shells aren't projected on, so their neighbours' counts and shares take in part of that weight."]}, "run_times": {"this_property": ["Our DFT code, r²SCAN single point with density of states (8 atoms, 448 k-points, 2,352-point k-mesh for the density of states): 50 s on 16 vCPUs (Intel Xeon)."]}}